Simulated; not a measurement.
{"formula": "Yb2Te4SO14", "space_group": "P-1", "property": "band gap", "method": {"name": "HSE06, without phonons or spin–orbit coupling", "program": "dft", "known_error": "We have no test on such magnets, and in our tests on 44 magnetic insulators of 3d metals HSE06 missed the measured gap by 0.7 eV on average."}, "notes": ["Spin–orbit coupling, which is left out, splits a partly filled f shell, and may change this gap markedly.", "Coordinates of k are in the reciprocal axes of the conventional cell.", "The remaining notes are on the crystal's structure and ground state.", "r²SCAN binds trivalent Yb too weakly, by about 0.6 eV for each Yb atom beyond its usual error, and divalent YbCl₂ by 0.4, in our tests against measurement. It also puts Yb's filled 4f levels too high, which narrows the gap of a compound of divalent Yb or closes it.", "r²SCAN can choose the wrong magnetic order, or give one to a crystal that really has none."], "caution": "The crystal's structure or ground state is in some doubt; see the notes after the results.", "structure": {"cell": {"a": 6.779, "b": 9.335, "c": 9.853, "alpha": 90.35, "beta": 72.73, "gamma": 89.09}, "sites": [["Yb", "2i", 0.1313, 0.1957, 0.4218], ["Yb", "2i", 0.2486, 0.9797, 0.7191], ["Te", "2i", 0.1247, 0.2516, 0.0428], ["Te", "2i", 0.2686, 0.8997, 0.2135], ["Te", "2i", 0.4263, 0.6374, 0.8561], ["Te", "2i", 0.4433, 0.6965, 0.4582], ["S", "2i", 0.0168, 0.4533, 0.7142], ["O", "2i", 0.0182, 0.3785, 0.5815], ["O", "2i", 0.024, 0.9244, 0.3675], ["O", "2i", 0.0869, 0.4038, 0.2815], ["O", "2i", 0.0854, 0.123, 0.1967], ["O", "2i", 0.0942, 0.6274, 0.1592], ["O", "2i", 0.1757, 0.1102, 0.9053], ["O", "2i", 0.2224, 0.8136, 0.5625], ["O", "2i", 0.2245, 0.783, 0.8784], ["O", "2i", 0.2336, 0.4763, 0.7137], ["O", "2i", 0.3517, 0.1658, 0.5649], ["O", "2i", 0.3981, 0.7355, 0.2767], ["O", "2i", 0.4103, 0.0294, 0.2949], ["O", "2i", 0.4251, 0.2523, 0.0437], ["O", "2i", 0.4351, 0.3174, 0.332]], "relaxed_in": "r²SCAN", "starting_structure": "a measured one from the Crystallography Open Database"}, "values": {"band_gap_eV": 3.81, "gap_type": "direct", "valence_top_at": "zone-boundary point k = (0, 0.5, −0.5)", "conduction_bottom_at": "zone-boundary point k = (0, 0.5, −0.5)", "least_direct_gap_eV": 3.81, "band_gap_with_spin_orbit_eV": null}, "ground_state": {"method": "r²SCAN", "program": "dft", "energy_above_hull_meV_per_atom": 0, "band_gap_eV": 0.53, "band_gap_with_spin_orbit_eV": 0.49, "magnetic_order": "antiferromagnetic", "kind_of_order_is_decided_in_this_method": false}, "notes_on_the_results": {"notes": ["The conduction bands are as low at Γ, to within 0.01 eV.", "HSE06 with spin–orbit coupling isn't set up here for magnets. The change that the coupling makes in r²SCAN would leave a gap of 3.77 eV, but what it does to this partly filled shell there needn't hold in HSE06.", "The remaining notes are on the crystal's structure and ground state.", "The magnetic order is undecided, since the lowest states are too close to rank with confidence.", "The ground state's band edges weren't searched for again with spin–orbit coupling, so its gap with that may be too wide."]}, "run_times": {"this_property": ["HSE06 single point with band energies (42 atoms, 12 k-points, bands at 6 k-points, spin-polarised): 63 min on 32 vCPUs (AMD EPYC)."]}}